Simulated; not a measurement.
{"formula": "Ag5(BF4)F4", "space_group": "I-4", "property": "band gap under pressure", "method": {"name": "r²SCAN, from cells of slightly less and more volume with the shape and atoms relaxed, at 0 K", "program": "dft", "known_error": "In our tests of r²SCAN on nine mostly stiff crystals without moments, the gap's dE/d ln V was on average 1.0 eV from the measured one and its dE/dP 7 meV per GPa, though a soft crystal's error per GPa can be many times that."}, "notes": ["The remaining notes are on the crystal's structure and ground state.", "r²SCAN puts Cu's and Ag's filled d levels too high, so such a compound's gap is typically 1 to 2 eV too narrow, and can close."], "caution": "Some of these results are doubtful; see the notes after them.", "structure": {"cell": {"a": 6.913, "c": 8.587}, "sites": [["Ag", "2a", 0, 0, 0], ["Ag", "8g", 0.1287, 0.2877, 0.608], ["B", "2c", 0, 0.5, 0.25], ["F", "8g", 0.0031, 0.6673, 0.3414], ["F", "8g", 0.1268, 0.2832, 0.8854]], "relaxed_in": "r²SCAN", "starting_structure": "a calculated one from the Alexandria database"}, "values": {"gap_slope_with_pressure_meV_per_GPa": -22.8, "gap_slope_with_log_volume_eV": 0.95, "least_direct_gap_slope_with_log_volume_eV": null, "hydrostatic_bulk_modulus_GPa": 41.7}, "ground_state": {"method": "r²SCAN", "program": "dft", "energy_above_hull_meV_per_atom": 88, "band_gap_eV": 1.11, "magnetic_order": "none"}, "notes_on_the_results": {"notes": ["With 2% less and more volume (steps of 0.02 in ln V), and the shape and atoms relaxed, the pressure changes by +0.85 and −0.81 GPa, which is a bulk modulus of 41.7 GPa. Each 1% of volume changes a by 0.49% and c by 0.01%.", "The r²SCAN gap changes by −19 meV when squeezed and by +19 meV when stretched, so dE/d ln V is 0.95 eV and dE/dP is −22.8 meV per GPa.", "The least direct gap changes by −54 meV when squeezed and by +44 meV when stretched. Those make no single slope. The squeezed side alone gives a dE/d ln V of 2.72 eV and the stretched side 2.21, and neither counts as a result.", "Its elastic constants didn't settle whether the structure is mechanically stable, and these results are for it with its symmetry kept.", "A slope of under 1 eV in the volume is within the method's error, so even its sign is unsure."]}, "run_times": {"this_property": ["r²SCAN relaxation in a fixed cell, 5 runs (14 atoms, 192 k-points): from 10 s (1 step) to 21 s (5 steps) on 16 vCPUs (AMD EPYC), summing to 79 s.", "r²SCAN single point with band energies, 3 runs (14 atoms, 4×4×4 k-mesh, bands at 34 k-points): 14 to 20 s each on 4 vCPUs (AMD EPYC), summing to 50 s.", "Together these used 24 vCPU-minutes."]}}